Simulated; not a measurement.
{"formula": "CaLaPdZn", "space_group": "F-43m", "property": "Bader charges", "method": {"name": "r²SCAN, with Bader's analysis of the density", "program": "our DFT code", "known_error": "In our tests on over 100 crystals, our DFT code's and VASP's mean charges of an element differed by 0.01 e in the median, and by about 0.3 e at most, in perchlorates, where our DFT code's match a calculation with all the electrons."}, "notes": ["A Bader charge is not an oxidation state: in a salt it's usually smaller, and in an alloy it also counts how the atoms share the space.", "Our own script averages the atoms' charges, and gives any maximum of the density on a bond between two like atoms of a non-metal or metalloid to those atoms.", "Electrons between the atoms, as in an electride, count as an atom's unless the density has a maximum there."], "structure": {"cell": {"a": 7.285}, "sites": [["Ca", "4a", 0, 0, 0], ["La", "4b", 0.5, 0.5, 0.5], ["Pd", "4c", 0.25, 0.25, 0.25], ["Zn", "4d", 0.75, 0.75, 0.75]], "relaxed_in": "r²SCAN", "starting_structure": "a calculated one from the Alexandria database"}, "values": {"mean_charges_e": {"Ca": 1.31, "La": 1.27, "Pd": -1.62, "Zn": -0.96}, "mean_basin_volumes_Å3": {"Ca": 14.5, "La": 24.0, "Pd": 31.6, "Zn": 26.5}}, "ground_state": {"method": "r²SCAN", "program": "our DFT code", "energy_above_hull_meV_per_atom": 59, "magnetic_order": "none"}, "run_times": {"this_property": ["Our DFT code, r²SCAN single point with Bader charges (4 atoms, 13×13×13 k-mesh): 23 s on 4 vCPUs (Intel Xeon)."]}}